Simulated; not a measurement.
{"formula": "C8H12ClN3O", "space_group": "P-1", "property": "band gap", "method": {"name": "HSE06, without phonons or spin–orbit coupling, but for the values that name the coupling", "program": "dft", "known_error": "In our tests on crystals of molecules or rare-gas atoms, HSE06's gap was 2 to 4.6 eV narrower than our G₀W₀'s and 3.8 narrower than one measured band gap, though 0.3 above one edge of absorption."}, "notes": ["Coordinates of k are in the reciprocal axes of the conventional cell."], "structure": {"cell": {"a": 6.264, "b": 7.604, "c": 10.401, "alpha": 68.39, "beta": 81.06, "gamma": 90.9}, "sites": [["C", "2i", 0.0229, 0.2607, 0.4709], ["C", "2i", 0.0443, 0.2909, 0.5931], ["C", "2i", 0.1325, 0.7437, 0.3006], ["C", "2i", 0.1791, 0.7981, 0.5467], ["C", "2i", 0.1838, 0.2653, 0.2477], ["C", "2i", 0.3334, 0.8085, 0.3159], ["C", "2i", 0.3562, 0.8321, 0.4395], ["C", "2i", 0.3769, 0.2439, 0.8517], ["H", "2i", 0.0837, 0.3695, 0.1869], ["H", "2i", 0.1173, 0.7214, 0.2051], ["H", "2i", 0.1125, 0.1222, 0.2726], ["H", "2i", 0.1025, 0.2327, 0.993], ["H", "2i", 0.2006, 0.3441, 0.6021], ["H", "2i", 0.2004, 0.8164, 0.6425], ["H", "2i", 0.2007, 0.0178, 1.0004], ["H", "2i", 0.3465, 0.2833, 0.1876], ["H", "2i", 0.3469, 0.5123, 0.847], ["H", "2i", 0.4296, -0.0079, 0.8366], ["H", "2i", 0.5136, 0.879, 0.4517], ["H", "2i", 0.4646, 0.5085, 0.2864], ["O", "2i", 0.2059, 0.2942, 0.3737], ["N", "2i", 0.2269, 0.1607, 0.9666], ["N", "2i", 0.4078, 0.4317, 0.7921], ["N", "2i", 0.4896, 0.132, 0.7979], ["Cl", "2i", 0.2447, 0.7234, 0.9428]], "relaxed_in": "r²SCAN+rVV10", "starting_structure": "a measured one from the Crystallography Open Database"}, "values": {"band_gap_eV": 4.65, "gap_type": "indirect", "valence_top_at": "Γ", "conduction_bottom_at": "zone-boundary point k = (0.5, 0.5, 0.5)", "least_direct_gap_eV": 4.73, "least_direct_gap_at": "zone-boundary point k = (0.5, 0, 0.5)", "band_gap_with_spin_orbit_eV": 4.65}, "ground_state": {"method": "r²SCAN+rVV10", "program": "dft", "energy_above_hull_meV_per_atom": 161, "band_gap_eV": 3.83, "magnetic_order": "none"}, "notes_on_the_results": {"notes": ["Spin–orbit coupling doesn't change the gap in r²SCAN on this structure, and so is taken not to change HSE06's.", "The remaining notes are on the crystal's structure and ground state.", "Its volume ends 7% smaller than in the measured structure from which it began. The calculation leaves out thermal and zero-point expansion."]}, "run_times": {"this_property": ["HSE06 single point with band energies (50 atoms, 18 k-points, bands at 7 k-points): 26 s on 16 vCPUs (AMD EPYC).", "r²SCAN single point, 2 runs (50 atoms): 7 s (24 k-points) and 10 s (105 k-points) on 16 vCPUs (AMD EPYC).", "r²SCAN single point with band energies, 3 runs (50 atoms, 24 k-points): from 14 s (bands at 30 k-points) to 15 s (bands at 53 k-points) on 16 vCPUs, summing to 44 s.", "r²SCAN+SOC single point with band energies (50 atoms, 24 k-points, with a search for the band edges over many further k-points): 24 s on 16 vCPUs (AMD EPYC).", "Together these used 30 vCPU-minutes.", "Of these, the runs added for a study of the band edges with spin–orbit coupling (methods run: r²SCAN, r²SCAN+SOC) used 23 vCPU-minutes.", "A calculation may also rest on runs that weren't added for it."]}}